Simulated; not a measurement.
{"material": "amorphous Zn₄₂In₃₀Mg₂₈ oxide", "family": "amorphous oxide semiconductors", "design": {"base": "Zn", "second": "In", "second_percent": 30, "third": "Mg", "third_percent": 28, "fourth": null, "fourth_percent": 0}, "nominal_atomic_percent": {"In": 13.95, "Mg": 13.02, "O": 53.49, "Zn": 19.53}, "method": "One cell of this glass, which learned potentials quenched from the melt and DFT then relaxed. One cell's values scatter about the glass's. Springs kept the hot anions from pairing. So fast a quench leaves more disorder than a real glass has, and the composition may really crystallise or unmix. VASP then calculated the cells in r²SCAN+rVV10 at one k-point, without spin. A cell counts as relaxed if no force is over 0.15 eV/Å. A learned potential proposes how the ions follow a strain or a field, and directions in which it slides are pinned. That can leave one cell's modulus a fifth too high. The moduli are Voigt's averages, an upper bound. Neighbours are counted within 1.32 times the cation's usual distance to its three nearest anions, and their means are over the cations. The mean bond length averages each kind of bond's median. The formation energy is from the elements' crystals and molecules, whose runs had their own cutoff and k-meshes, with no correction. The electrons' responses are plain r²SCAN's. The spectrum is of independent electrons on a finer mesh, with the empty bands raised by HSE06's shift. Tauc's line is fitted where α is 30,000 to 200,000 per cm, and no gap is given where it ends well below the cells' lowest transitions. The index is at 633 nm, from ε∞ in a finite field, with that spectrum's dispersion.", "check_against_measurements": {"summary": "Against measurements on dense films and bulk glasses of oxides and oxynitrides, this method's mean error, and its root-mean-square error in a change, were: density 1% low and 5% (45 cases); Young's modulus 18% low and 21% (29 cases); index 1% high and 3% (34 cases); dielectric constant κ 3% low and 37% (76 cases); Tauc gap 13% low and 23% (31 cases, and 1 with no value). Over amorphous materials of all sorts, they were 1% high and 2% for 50 bond lengths, and 1% high and 13% for 53 coordination numbers. No formation energy or thermal conductivity was compared.", "properties": {"density": {"bar": "met", "least_change_taken_as_resolved": "12%"}, "Young's modulus": {"bar": "missed, with an error in a change of 21% (23% among films), against a bar of 11% and 64% for predicting no change", "least_change_taken_as_resolved": "26%"}, "refractive index": {"bar": "missed, with an error in a change of 4.1% among films, against a bar of 3.5% and 19% for predicting no change", "least_change_taken_as_resolved": "7%"}, "dielectric constant κ": {"bar": "missed, with an error in a change of 37% (45% among films), against a bar of 15% and 90% for predicting no change", "least_change_taken_as_resolved": "57%"}, "mean bond length": {"bar": "missed, with an error in a change of 2.7% among films, against a bar of 2% and 22% for predicting no change", "least_change_taken_as_resolved": "4%"}, "mean coordination number": {"bar": "missed, with an error in a change of 13% (15% among films), against a bar of 10% and 69% for predicting no change", "least_change_taken_as_resolved": "17%"}}}, "atoms_in_the_cell": {"In": 14, "Mg": 13, "O": 54, "Zn": 20}, "density_g_per_cm3": 5.44, "youngs_modulus_gpa": 99.772, "mean_coordination": 4.617, "mean_bond_length_angstrom": 2.044, "formation_energy_ev_per_atom": -1.944, "bulk_modulus_gpa": 108.848, "shear_modulus_gpa": 37.028, "failures": [], "structure_from_the_learned_potential": {"cubic_cell_side_angstrom": 10.808, "positions_angstrom": {"In": [[5.261, 5.64, 1.477], [10.327, 7.346, 2.281], [9.584, 1.664, 3.747], [3.837, 2.648, 6.702], [1.097, 10.365, 2.753], [7.542, 6.846, 10.546], [7.703, 8.378, 7.465], [6.747, 1.414, 1.633], [7.901, 5.906, 4.615], [9.762, 0.254, 0.155], [0.549, 2.875, 0.886], [4.159, 5.043, 4.488], [0.332, 7.745, 5.379], [1.221, 4.552, 6.959]], "Mg": [[10.07, 10.512, 7.632], [9.286, 2.98, 6.418], [1.547, 2.534, 4.026], [2.664, 9.841, 9.146], [6.635, 4.396, 7.088], [10.728, 4.926, 4.03], [8.799, 9.331, 4.673], [1.881, 8.379, 0.527], [1.514, 1.541, 8.872], [2.752, 7.634, 3.639], [8.521, 4.353, 1.643], [4.585, 9.18, 1.54], [3.2, 4.313, 9.501]], "O": [[9.515, 8.921, 6.482], [2.219, 3.027, 7.93], [1.734, 6.596, 6.624], [0.765, 0.705, 4.502], [10.127, 4.149, 7.747], [0.9, 6.634, 0.834], [2.619, 8.986, 2.273], [1.138, 8.565, 9.446], [3.836, 0.669, 5.965], [8.984, 9.821, 9.23], [2.963, 0.858, 10.027], [4.633, 5.664, 10.154], [10.567, 1.206, 1.927], [3.534, 5.85, 2.611], [4.757, 3.249, 8.595], [7.955, 1.229, 10.613], [2.095, 8.933, 5.205], [2.457, 3.62, 0.403], [7.344, 6.348, 6.824], [8.974, 1.251, 7.194], [0.229, 9.563, 0.889], [5.934, 7.569, 1.229], [6.5, 9.525, 6.09], [9.198, 5.631, 2.93], [10.73, 1.829, 9.914], [2.522, 3.831, 5.254], [6.399, 10.186, 1.141], [5.274, 2.413, 0.487], [8.069, 2.75, 2.634], [7.065, 4.964, 0.493], [5.219, 3.888, 5.844], [10.514, 3.129, 4.918], [5.06, 9.712, 3.548], [4.249, 7.074, 4.978], [2.705, 1.319, 2.694], [7.535, 7.941, 3.975], [0.911, 3.857, 2.68], [7.833, 3.934, 5.534], [8.234, 0.127, 3.831], [3.923, 8.806, 7.919], [1.056, 6.566, 3.693], [5.696, 1.644, 3.602], [8.797, 8.001, 0.944], [1.596, 5.379, 9.03], [1.241, 10.791, 7.759], [9.856, 4.211, 0.206], [6.601, 8.206, 9.245], [5.985, 0.345, 8.637], [3.659, 8.834, 10.62], [10.405, 8.911, 3.664], [9.907, 6.041, 5.623], [6.109, 5.055, 3.435], [7.531, 3.489, 8.633], [9.315, 6.694, 9.25]], "Zn": [[6.964, 10.091, 10.064], [3.386, 1.969, 0.996], [6.64, 3.231, 4.169], [1.844, 10.728, 5.948], [7.3, 8.677, 2.133], [6.458, 0.056, 4.488], [5.72, 8.245, 4.667], [1.626, 7.159, 8.434], [9.357, 3.237, 9.368], [3.273, 7.922, 6.401], [4.672, 7.6, 9.613], [5.01, 10.266, 7.162], [4.013, 0.55, 3.866], [7.595, 1.455, 8.475], [6.079, 3.859, 9.972], [0.042, 5.638, 10.158], [9.199, 5.837, 7.455], [4.718, 1.485, 9.548], [1.937, 5.228, 1.767], [10.093, 8.412, 10.059]]}}, "structure_relaxed_by_dft": {"cubic_cell_side_angstrom": 10.772, "positions_angstrom": {"In": [[5.243, 5.616, 1.472], [10.289, 7.327, 2.268], [9.552, 1.668, 3.751], [3.828, 2.633, 6.678], [1.088, 10.322, 2.753], [7.508, 6.829, 10.513], [7.692, 8.358, 7.448], [6.735, 1.409, 1.638], [7.871, 5.887, 4.601], [9.714, 0.241, 0.163], [0.546, 2.853, 0.884], [4.147, 5.023, 4.473], [0.334, 7.722, 5.362], [1.202, 4.533, 6.921]], "Mg": [[10.044, 10.466, 7.611], [9.26, 2.966, 6.41], [1.544, 2.529, 4.02], [2.653, 9.815, 9.108], [6.616, 4.391, 7.052], [10.69, 4.912, 4.017], [8.775, 9.314, 4.662], [1.875, 8.355, 0.518], [1.505, 1.546, 8.843], [2.752, 7.597, 3.619], [8.492, 4.341, 1.641], [4.573, 9.153, 1.528], [3.191, 4.3, 9.47]], "O": [[9.504, 8.89, 6.458], [2.21, 3.018, 7.897], [1.742, 6.57, 6.584], [0.744, 0.705, 4.496], [10.095, 4.119, 7.742], [0.892, 6.619, 0.818], [2.615, 8.953, 2.263], [1.131, 8.546, 9.406], [3.825, 0.657, 5.945], [8.938, 9.778, 9.189], [2.942, 0.86, 10.001], [4.623, 5.645, 10.109], [10.515, 1.194, 1.927], [3.521, 5.83, 2.6], [4.737, 3.239, 8.567], [7.923, 1.233, 10.566], [2.089, 8.912, 5.166], [2.447, 3.612, 0.403], [7.308, 6.339, 6.8], [8.934, 1.217, 7.135], [0.234, 9.53, 0.883], [5.903, 7.548, 1.227], [6.496, 9.506, 6.069], [9.162, 5.62, 2.92], [10.687, 1.803, 9.882], [2.526, 3.813, 5.231], [6.373, 10.161, 1.14], [5.258, 2.416, 0.501], [8.047, 2.746, 2.635], [7.043, 4.945, 0.491], [5.212, 3.862, 5.819], [10.506, 3.131, 4.932], [5.042, 9.668, 3.534], [4.243, 7.046, 4.959], [2.671, 1.311, 2.692], [7.528, 7.919, 3.971], [0.893, 3.833, 2.673], [7.822, 3.919, 5.514], [8.201, 0.126, 3.783], [3.905, 8.77, 7.894], [1.057, 6.541, 3.672], [5.657, 1.635, 3.584], [8.759, 7.991, 0.937], [1.595, 5.361, 8.988], [1.242, 10.754, 7.743], [9.822, 4.192, 0.214], [6.573, 8.177, 9.206], [5.958, 0.341, 8.604], [3.644, 8.823, 10.578], [10.367, 8.888, 3.65], [9.88, 6.017, 5.613], [6.091, 5.045, 3.427], [7.507, 3.472, 8.585], [9.27, 6.668, 9.215]], "Zn": [[6.936, 10.048, 10.03], [3.379, 1.965, 1.011], [6.604, 3.21, 4.169], [1.835, 10.694, 5.931], [7.268, 8.658, 2.138], [6.437, 0.063, 4.485], [5.712, 8.211, 4.656], [1.65, 7.142, 8.4], [9.309, 3.214, 9.356], [3.266, 7.901, 6.369], [4.649, 7.579, 9.565], [4.995, 10.225, 7.132], [3.983, 0.525, 3.85], [7.561, 1.444, 8.429], [6.062, 3.857, 9.929], [0.04, 5.611, 10.112], [9.163, 5.806, 7.436], [4.702, 1.481, 9.527], [1.922, 5.208, 1.759], [10.063, 8.373, 10.029]]}}, "run_times": ["melt and quench on the learned potential PET-MAD-S 1.6 (with VASP's single points, to correct its pressure), 6 runs (99 to 101 atoms): 1,652 to 5,626 s each on 16 vCPUs (AMD EPYC, Intel Xeon).", "r²SCAN+rVV10 relaxation in VASP, 6 runs (99 to 101 atoms): 895 to 2,205 s each on 16 vCPUs (AMD EPYC, Intel Xeon).", "r²SCAN response to a field in VASP, 4 runs (99 to 101 atoms): 1,771 to 2,616 s each on 16 vCPUs (AMD EPYC, Intel Xeon).", "r²SCAN+rVV10 force constants in VASP, 4 runs (99 to 101 atoms): 1,296 to 1,971 s each on 16 vCPUs (AMD EPYC, Intel Xeon).", "r²SCAN+rVV10 elastic constants in VASP, 6 runs (99 to 101 atoms): 2,770 to 4,474 s each on 16 vCPUs (AMD EPYC, Intel Xeon).", "HSE06 levels in VASP, 4 runs (99 to 101 atoms): 210 to 271 s each on 16 vCPUs (AMD EPYC).", "r²SCAN optical spectrum in VASP, 4 runs (99 to 101 atoms): 963 to 1,764 s each on 16 vCPUs (AMD EPYC, Intel Xeon)."]}